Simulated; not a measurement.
{"material": "amorphous Ga₀.₇Zr₀.₃O₁.₆₅ on Si", "family": "amorphous insulators on silicon, germanium and other cubic channels", "design": {"channel": "Si", "host": "Ga", "guest": "Zr", "share": 0.3, "nitrogen": 0}, "what": "one periodic stack of amorphous Ga₀.₇Zr₀.₃O₁.₆₅ and Si(001), with two interfaces", "formula": "Ga32Zr14O92Si88", "method": "A stack is periodic, with two abrupt interfaces on Si(001), and has no native oxide, interlayer, hydrogen or fixed charge. The insulator has just enough extra anions to take the electrons of the faces' cut bonds. The insulator was melted and quenched between the faces by the learned potential PET-MAD, with every mass set to 25 u, under restraints that keep the channel whole, its back bonds free of anions, the anions apart and the film unpolarised. Then r²SCAN relaxed it for up to about eight steps at one k-point, with the channel's inner planes held, and lined up the two sides by the potentials at their atoms. The insulator's edges are medians over 6 cells of the glass alone, which PET-MAD quenched and r²SCAN relaxed. They are from PBE0 with 1/ε∞ of exact exchange, in one snapshot of PET-MAD's zero-point and 300 K vibrations. The channel's edges are HSE06's at r²SCAN's lattice, with the valence edge raised as spin–orbit coupling raises r²SCAN's. The code is our DFT code, but for the channel's lattice and spin–orbit shift and the glass's ε∞, which are VASP's.", "check_against_measurements": {"summary": "This method failed its check, against internal photoemission from one group on 12 channels and photoemission from seven groups on silicon. Between channels, a change in the insulator's conduction edge over the channel's valence edge was 0.68 eV off (root mean square), where 0.5 was allowed and predicting no change gives 0.70. A change of insulator was 0.69 eV off for electrons, against 0.64, and 0.87 for holes, against 0.92. Without silica, both were about twice as far off as predicting no change. Against internal photoemission, the conduction edges of insulators other than silica lay 0.5 eV too low on silicon, on average, and 0.5 eV too high on germanium. Barriers for holes were 0.7 eV too high on average, and Al₂O₃'s and HfO₂'s on silicon 0.9 to 2.3 eV too high. Nine of the alloy channels weren't compared, SiGe among them. The channel's gap, which the barrier for electrons subtracts, is unchecked, as are the density, the permittivity and the bonds.", "properties": {}}, "caveats": ["The potential feels no long-range field, and it sets where the ions near the interface end up, and so the interface's dipole. Melting eight pairs again in r²SCAN moved their mean barriers by up to 0.7 eV, and the standard errors leave that out.", "A stack has a gap if r²SCAN gives it over 0.3 eV at its one k-point. The others are averaged in, and the mean is unsound if they are the majority.", "By our own rule, a cell is partly crystallised if its cations' strongest Bragg peak is over half a perfect crystal's. Glassy ones have 0.15 to 0.4 of it, and some lie between.", "The hybrid's gaps of these glasses can miss those of real films by about 2 eV either way. Silica's is 9.9 eV against a measured 8.9 (Afanas'ev and Stesmans, 2000)."], "this_stack": {"electron_barrier_ev": -0.101, "hole_barrier_ev": 4.286, "r2scan_gap_at_one_k_point_ev": 0.102}, "mean_of_all_stacks": {"electron_barrier_ev": 0.064, "hole_barrier_ev": 4.121, "percent_with_a_gap": 60.0}, "partly_crystallised": false, "strongest_bragg_peak_of_the_cations": 0.2, "mean_atom_of_the_channel_faces": {"bonds_to_insulator_anions": 2.0, "bonds_to_insulator_cations": 0.0, "bonds_along_the_face": 0.0, "share_with_under_four_bonds": 0.0}, "largest_force_left_ev_angstrom": 0.032, "quench_ps": 13.8, "structure_from_learned_potential": {"lattice_angstrom": [[10.88, 0.0, 0.0], [0.0, 10.88, 0.0], [0.0, 0.0, 33.13]], "sites_fractional": [["Si", 0.9783, 0.9727, 0.4135], ["Si", 0.264, 0.2591, 0.4149], ["Si", 0.0068, 0.5197, 0.4097], ["Si", 0.2197, 0.7185, 0.4089], ["Si", 0.5179, 0.0206, 0.409], ["Si", 0.7228, 0.2268, 0.414], ["Si", 0.4619, 0.4756, 0.4102], ["Si", 0.7658, 0.7712, 0.4107], ["Si", 0.1183, 0.3673, 0.373], ["Si", 0.3708, 0.1252, 0.3699], ["Si", 0.1197, 0.8713, 0.3701], ["Si", 0.3656, 0.6185, 0.3677], ["Si", 0.6188, 0.3729, 0.3721], ["Si", 0.8722, 0.1219, 0.3732], ["Si", 0.6234, 0.8754, 0.3692], ["Si", 0.8685, 0.6271, 0.3685], ["Si", 0.9958, 0.246, 0.3304], ["Si", 0.2473, 0.9973, 0.3295], ["Si", 0.9975, 0.7486, 0.3277], ["Si", 0.2414, 0.4919, 0.3283], ["Si", 0.4978, 0.2492, 0.3287], ["Si", 0.7501, 0.0003, 0.3288], ["Si", 0.497, 0.7473, 0.3293], ["Si", 0.7448, 0.4966, 0.3296], ["Si", 0.125, 0.125, 0.2873], ["Si", 0.375, 0.375, 0.2873], ["Si", 0.125, 0.625, 0.2873], ["Si", 0.375, 0.875, 0.2873], ["Si", 0.625, 0.125, 0.2873], ["Si", 0.875, 0.375, 0.2873], ["Si", 0.625, 0.625, 0.2873], ["Si", 0.875, 0.875, 0.2873], ["Si", 0.0, 0.0, 0.2463], ["Si", 0.25, 0.25, 0.2463], ["Si", 0.0, 0.5, 0.2463], ["Si", 0.25, 0.75, 0.2463], ["Si", 0.5, 0.0, 0.2463], ["Si", 0.75, 0.25, 0.2463], ["Si", 0.5, 0.5, 0.2463], ["Si", 0.75, 0.75, 0.2463], ["Si", 0.125, 0.375, 0.2052], ["Si", 0.375, 0.125, 0.2052], ["Si", 0.125, 0.875, 0.2052], ["Si", 0.375, 0.625, 0.2052], ["Si", 0.625, 0.375, 0.2052], ["Si", 0.875, 0.125, 0.2052], ["Si", 0.625, 0.875, 0.2052], ["Si", 0.875, 0.625, 0.2052], ["Si", 0.0, 0.25, 0.1642], ["Si", 0.25, 0.0, 0.1642], ["Si", 0.0, 0.75, 0.1642], ["Si", 0.25, 0.5, 0.1642], ["Si", 0.5, 0.25, 0.1642], ["Si", 0.75, 0.0, 0.1642], ["Si", 0.5, 0.75, 0.1642], ["Si", 0.75, 0.5, 0.1642], ["Si", 0.125, 0.125, 0.1231], ["Si", 0.375, 0.375, 0.1231], ["Si", 0.125, 0.625, 0.1231], ["Si", 0.375, 0.875, 0.1231], ["Si", 0.625, 0.125, 0.1231], ["Si", 0.875, 0.375, 0.1231], ["Si", 0.625, 0.625, 0.1231], ["Si", 0.875, 0.875, 0.1231], ["Si", 0.0044, 0.0004, 0.0807], ["Si", 0.2505, 0.25, 0.0799], ["Si", 0.0035, 0.4987, 0.0828], ["Si", 0.255, 0.7437, 0.0827], ["Si", 0.4977, 0.0094, 0.0824], ["Si", 0.7528, 0.2487, 0.0791], ["Si", 0.507, 0.4981, 0.0802], ["Si", 0.7484, 0.7504, 0.0836], ["Si", 0.1294, 0.3828, 0.0391], ["Si", 0.3796, 0.13, 0.0367], ["Si", 0.1307, 0.8652, 0.042], ["Si", 0.388, 0.6316, 0.0401], ["Si", 0.6316, 0.3754, 0.0355], ["Si", 0.8898, 0.1333, 0.0372], ["Si", 0.6351, 0.8911, 0.0454], ["Si", 0.8765, 0.6251, 0.0447], ["Si", 0.9954, 0.281, 0.9934], ["Si", 0.2729, 0.971, 0.0022], ["Si", 0.9826, 0.7593, 0.0021], ["Si", 0.275, 0.4929, 1.0], ["Si", 0.4819, 0.2802, 0.9921], ["Si", 0.7837, 0.9805, 0.0016], ["Si", 0.4975, 0.7892, 0.0047], ["Si", 0.7854, 0.487, 0.9993], ["O", 0.3852, 0.8783, 0.9895], ["O", 0.6818, 0.1043, 0.632], ["Ga", 0.9119, 0.5974, 0.7636], ["Ga", 0.0367, 0.8677, 0.7698], ["O", 0.3719, 0.9185, 0.8295], ["Ga", 0.3193, 0.9757, 0.7122], ["Ga", 0.9747, 0.7907, 0.6113], ["O", 0.3122, 0.3676, 0.6631], ["O", 0.5608, 0.8135, 0.8743], ["Zr", 0.9962, 0.4909, 0.5976], ["Zr", 0.5127, 0.8371, 0.5607], ["Ga", 0.441, 0.706, 0.7473], ["O", 0.7062, 0.9395, 0.7047], ["Ga", 0.6003, 0.9948, 0.664], ["O", 0.9363, 0.4222, 0.7716], ["Zr", 0.6099, 0.1579, 0.581], ["Ga", 0.4631, 0.9783, 0.7837], ["O", 0.4963, 0.542, 0.4517], ["O", 0.8904, 0.387, 0.9835], ["O", 0.6702, 0.672, 0.6747], ["O", 0.0198, 0.4764, 0.8951], ["O", 0.7653, 0.2824, 0.4578], ["O", 0.4924, 0.5684, 0.9244], ["O", 0.8094, 0.6255, 0.8042], ["O", 0.8814, 0.8411, 0.747], ["O", 0.7111, 0.7137, 0.4516], ["Ga", 0.8064, 0.3214, 0.7552], ["O", 0.5424, 0.4407, 0.6972], ["O", 0.395, 0.6281, 0.6259], ["O", 0.1677, 0.475, 0.7353], ["Ga", 0.3374, 0.24, 0.7825], ["Ga", 0.3303, 0.5214, 0.8262], ["O", 0.1722, 0.4324, 0.8228], ["O", 0.2039, 0.0919, 0.6869], ["O", 0.6202, 0.1215, 0.4241], ["O", 0.46, 0.9639, 0.4491], ["O", 0.9453, 0.98, 0.8036], ["Ga", 0.1112, 0.9721, 0.6517], ["Ga", 0.3319, 0.5539, 0.9132], ["O", 0.1672, 0.2248, 0.7729], ["O", 0.6736, 0.5334, 0.5106], ["O", 0.6244, 0.9732, 0.8002], ["O", 0.5369, 0.8593, 0.6311], ["O", 0.0599, 0.2804, 0.7013], ["O", 0.0894, 0.9077, 0.5986], ["O", 0.7603, 0.5644, 0.9574], ["Ga", 0.3563, 0.7833, 0.6366], ["O", 0.5729, 0.6186, 0.7618], ["O", 0.8715, 0.445, 0.5464], ["O", 0.8173, 0.774, 0.9103], ["O", 0.7452, 0.5685, 0.8803], ["O", 0.3899, 0.1028, 0.7548], ["Ga", 0.0978, 0.3797, 0.7751], ["O", 0.9891, 0.0044, 0.9011], ["O", 0.8097, 0.8112, 0.6267], ["O", 0.5897, 0.4642, 0.6254], ["O", 0.0365, 0.015, 0.4556], ["Ga", 0.5261, 0.4578, 0.7515], ["Zr", 0.6682, 0.5296, 0.8254], ["O", 0.7755, 0.0161, 0.8699], ["O", 0.2217, 0.1441, 0.8893], ["O", 0.5147, 0.2615, 0.945], ["O", 0.0625, 0.6952, 0.766], ["O", 0.0976, 0.0909, 0.5407], ["O", 0.7452, 0.0187, 0.9561], ["O", 0.3258, 0.405, 0.8816], ["Zr", 0.1202, 0.3408, 0.8754], ["O", 0.485, 0.7649, 0.5052], ["O", 0.1613, 0.9605, 0.7493], ["O", 0.1153, 0.6168, 0.4205], ["O", 0.2213, 0.2026, 0.4577], ["O", 0.9392, 0.4864, 0.4526], ["Zr", 0.7899, 0.0065, 0.761], ["Zr", 0.8322, 0.7843, 0.6914], ["Zr", 0.3404, 0.1837, 0.6452], ["O", 0.0707, 0.5143, 0.6511], ["O", 0.6265, 0.684, 0.574], ["Ga", 0.2123, 0.9655, 0.5643], ["O", 0.5056, 0.0784, 0.8827], ["Zr", 0.7213, 0.4878, 0.6746], ["O", 0.5815, 0.9979, 0.5519], ["O", 0.8028, 0.319, 0.697], ["O", 0.673, 0.4057, 0.7742], ["O", 0.1998, 0.0024, 0.9618], ["Ga", 0.153, 0.0807, 0.4873], ["O", 0.5876, 0.7643, 0.9673], ["O", 0.8894, 0.8746, 0.9914], ["O", 0.8182, 0.497, 0.6221], ["O", 0.371, 0.3803, 0.9922], ["O", 0.2891, 0.6553, 0.87], ["O", 0.2693, 0.7591, 0.4523], ["O", 0.0046, 0.684, 0.9603], ["Ga", 0.0768, 0.1749, 0.5887], ["O", 0.7894, 0.1746, 0.7788], ["O", 0.341, 0.8554, 0.5826], ["Ga", 0.6171, 0.9718, 0.8584], ["Zr", 0.9025, 0.6035, 0.917], ["O", 0.3832, 0.2017, 0.8333], ["Ga", 0.3654, 0.8638, 0.4774], ["O", 0.0004, 0.8396, 0.6682], ["Ga", 0.9234, 0.2025, 0.6786], ["O", 0.2288, 0.0956, 0.6065], ["O", 0.2687, 0.9634, 0.5102], ["Ga", 0.2098, 0.6345, 0.7454], ["O", 0.392, 0.4034, 0.7807], ["Ga", 0.1522, 0.4123, 0.6831], ["Ga", 0.8361, 0.9388, 0.9179], ["O", 0.3189, 0.6643, 0.7893], ["Ga", 0.3445, 0.0599, 0.8624], ["O", 0.6072, 0.3667, 0.8565], ["Ga", 0.9323, 0.0729, 0.8508], ["O", 0.2316, 0.5431, 0.9563], ["O", 0.0891, 0.3369, 0.5874], ["O", 0.3662, 0.3666, 0.4233], ["O", 0.056, 0.2385, 0.9496], ["O", 0.935, 0.0834, 0.7202], ["Ga", 0.436, 0.494, 0.6548], ["O", 0.8547, 0.6012, 0.7106], ["O", 0.3353, 0.6493, 0.7081], ["Zr", 0.6925, 0.4846, 0.5729], ["O", 0.4468, 0.0621, 0.6761], ["O", 0.8711, 0.8712, 0.4237], ["Zr", 0.8142, 0.4281, 0.4898], ["Zr", 0.6285, 0.6782, 0.9167], ["Ga", 0.5862, 0.6478, 0.4795], ["Ga", 0.1105, 0.0899, 0.9279], ["O", 0.4545, 0.217, 0.6018], ["O", 0.4352, 0.8737, 0.7406], ["O", 0.009, 0.6626, 0.58], ["Ga", 0.4152, 0.7518, 0.8483], ["O", 0.6709, 0.3108, 0.5553], ["O", 0.2604, 0.8769, 0.6681], ["O", 0.4955, 0.5971, 0.8378], ["Zr", 0.4846, 0.2817, 0.8845], ["Ga", 0.1015, 0.1225, 0.7325], ["O", 0.9903, 0.1154, 0.635], ["O", 0.0003, 0.2264, 0.8531], ["Ga", 0.6577, 0.7366, 0.6248]]}, "structure_after_r2scan": {"lattice_angstrom": [[10.88, 0.0, 0.0], [0.0, 10.88, 0.0], [0.0, 0.0, 33.13]], "sites_fractional": [["Si", 0.9737, 0.9693, 0.4139], ["Si", 0.2688, 0.2608, 0.4142], ["Si", 0.0215, 0.5247, 0.4077], ["Si", 0.226, 0.7281, 0.4051], ["Si", 0.5262, 0.0297, 0.4111], ["Si", 0.7237, 0.2434, 0.412], ["Si", 0.4576, 0.4814, 0.4067], ["Si", 0.774, 0.7561, 0.4121], ["Si", 0.1229, 0.3663, 0.3726], ["Si", 0.3759, 0.1252, 0.3705], ["Si", 0.1172, 0.8768, 0.3692], ["Si", 0.3643, 0.622, 0.3642], ["Si", 0.6167, 0.3792, 0.37], ["Si", 0.8715, 0.1246, 0.3747], ["Si", 0.6254, 0.8708, 0.3738], ["Si", 0.8761, 0.6244, 0.3673], ["Si", 0.9966, 0.2453, 0.3305], ["Si", 0.2491, 1.0, 0.3294], ["Si", 0.9995, 0.7509, 0.3269], ["Si", 0.2409, 0.4914, 0.3271], ["Si", 0.498, 0.25, 0.3281], ["Si", 0.7495, 0.9985, 0.3306], ["Si", 0.5008, 0.7503, 0.3292], ["Si", 0.7469, 0.4985, 0.3286], ["Si", 0.125, 0.125, 0.2873], ["Si", 0.375, 0.375, 0.2873], ["Si", 0.125, 0.625, 0.2873], ["Si", 0.375, 0.875, 0.2873], ["Si", 0.625, 0.125, 0.2873], ["Si", 0.875, 0.375, 0.2873], ["Si", 0.625, 0.625, 0.2873], ["Si", 0.875, 0.875, 0.2873], ["Si", 0.0, 0.0, 0.2463], ["Si", 0.25, 0.25, 0.2463], ["Si", 0.0, 0.5, 0.2463], ["Si", 0.25, 0.75, 0.2463], ["Si", 0.5, 0.0, 0.2463], ["Si", 0.75, 0.25, 0.2463], ["Si", 0.5, 0.5, 0.2463], ["Si", 0.75, 0.75, 0.2463], ["Si", 0.125, 0.375, 0.2052], ["Si", 0.375, 0.125, 0.2052], ["Si", 0.125, 0.875, 0.2052], ["Si", 0.375, 0.625, 0.2052], ["Si", 0.625, 0.375, 0.2052], ["Si", 0.875, 0.125, 0.2052], ["Si", 0.625, 0.875, 0.2052], ["Si", 0.875, 0.625, 0.2052], ["Si", 0.0, 0.25, 0.1642], ["Si", 0.25, 0.0, 0.1642], ["Si", 0.0, 0.75, 0.1642], ["Si", 0.25, 0.5, 0.1642], ["Si", 0.5, 0.25, 0.1642], ["Si", 0.75, 0.0, 0.1642], ["Si", 0.5, 0.75, 0.1642], ["Si", 0.75, 0.5, 0.1642], ["Si", 0.125, 0.125, 0.1231], ["Si", 0.375, 0.375, 0.1231], ["Si", 0.125, 0.625, 0.1231], ["Si", 0.375, 0.875, 0.1231], ["Si", 0.625, 0.125, 0.1231], ["Si", 0.875, 0.375, 0.1231], ["Si", 0.625, 0.625, 0.1231], ["Si", 0.875, 0.875, 0.1231], ["Si", 0.003, 1.0, 0.0807], ["Si", 0.2503, 0.2503, 0.0797], ["Si", 0.0047, 0.4976, 0.0826], ["Si", 0.2518, 0.7455, 0.0835], ["Si", 0.4986, 0.0083, 0.0819], ["Si", 0.7527, 0.2475, 0.0796], ["Si", 0.5068, 0.4965, 0.0813], ["Si", 0.7483, 0.7497, 0.084], ["Si", 0.1297, 0.3823, 0.0377], ["Si", 0.3765, 0.1281, 0.0363], ["Si", 0.1274, 0.8648, 0.0419], ["Si", 0.3827, 0.6277, 0.043], ["Si", 0.6287, 0.3719, 0.0363], ["Si", 0.886, 0.13, 0.0367], ["Si", 0.6331, 0.8855, 0.0447], ["Si", 0.8748, 0.6232, 0.0452], ["Si", 0.993, 0.2776, 0.9939], ["Si", 0.2709, 0.9677, 0.0023], ["Si", 0.9803, 0.7567, 0.0028], ["Si", 0.2776, 0.4952, 0.9997], ["Si", 0.4786, 0.2778, 0.9935], ["Si", 0.7802, 0.9757, 0.0012], ["Si", 0.4885, 0.7807, 0.0076], ["Si", 0.7841, 0.4815, 0.0015], ["O", 0.3822, 0.8729, 0.9904], ["O", 0.6686, 0.098, 0.6342], ["Ga", 0.8902, 0.5978, 0.7638], ["Ga", 0.0181, 0.8709, 0.7699], ["O", 0.3675, 0.9068, 0.8312], ["Ga", 0.3032, 0.9827, 0.7125], ["Ga", 0.9578, 0.7969, 0.6106], ["O", 0.2944, 0.3659, 0.6604], ["O", 0.5635, 0.805, 0.876], ["Zr", 0.9769, 0.4951, 0.5936], ["Zr", 0.4836, 0.8283, 0.5629], ["Ga", 0.4132, 0.709, 0.7398], ["O", 0.6891, 0.9362, 0.7058], ["Ga", 0.5814, 0.99, 0.6654], ["O", 0.9253, 0.4227, 0.7717], ["Zr", 0.598, 0.1491, 0.5829], ["Ga", 0.4496, 0.9721, 0.7844], ["O", 0.4852, 0.5674, 0.4448], ["O", 0.8904, 0.3861, 0.9824], ["O", 0.6658, 0.6672, 0.6708], ["O", 0.0257, 0.467, 0.8963], ["O", 0.7599, 0.3225, 0.4531], ["O", 0.4991, 0.5572, 0.9094], ["O", 0.7859, 0.6209, 0.8039], ["O", 0.8657, 0.8433, 0.7461], ["O", 0.7304, 0.6707, 0.4529], ["Ga", 0.7923, 0.3255, 0.7541], ["O", 0.5293, 0.4267, 0.694], ["O", 0.383, 0.6219, 0.6257], ["O", 0.1536, 0.4794, 0.7322], ["Ga", 0.3268, 0.2396, 0.7836], ["Ga", 0.3192, 0.5306, 0.8169], ["O", 0.1715, 0.4288, 0.8217], ["O", 0.1885, 0.0986, 0.6875], ["O", 0.6276, 0.134, 0.4245], ["O", 0.4703, 0.9872, 0.4538], ["O", 0.9277, 0.9814, 0.8035], ["Ga", 0.0946, 0.978, 0.651], ["Ga", 0.3331, 0.5379, 0.9113], ["O", 0.1569, 0.2302, 0.7711], ["O", 0.6356, 0.5286, 0.5108], ["O", 0.6116, 0.9693, 0.8009], ["O", 0.5178, 0.8551, 0.6339], ["O", 0.0434, 0.2848, 0.6999], ["O", 0.0682, 0.9163, 0.5978], ["O", 0.7562, 0.5582, 0.959], ["Ga", 0.3258, 0.7664, 0.6426], ["O", 0.549, 0.6246, 0.7441], ["O", 0.8503, 0.4724, 0.5396], ["O", 0.8156, 0.7608, 0.9108], ["O", 0.7501, 0.5541, 0.8819], ["O", 0.3742, 0.0988, 0.7569], ["Ga", 0.0891, 0.3854, 0.7739], ["O", 0.9832, 0.995, 0.9016], ["O", 0.7941, 0.8181, 0.6261], ["O", 0.5777, 0.4594, 0.6226], ["O", 0.0347, 0.0136, 0.4556], ["Ga", 0.5175, 0.4616, 0.7484], ["Zr", 0.6602, 0.5159, 0.8307], ["O", 0.7695, 0.0054, 0.871], ["O", 0.2079, 0.1302, 0.8879], ["O", 0.5158, 0.2524, 0.9464], ["O", 0.0403, 0.6972, 0.7665], ["O", 0.0887, 0.0893, 0.5391], ["O", 0.7358, 0.0071, 0.9553], ["O", 0.3116, 0.3779, 0.8902], ["Zr", 0.1207, 0.3294, 0.8753], ["O", 0.4805, 0.7729, 0.5043], ["O", 0.1431, 0.9631, 0.7494], ["O", 0.127, 0.624, 0.4191], ["O", 0.2236, 0.2023, 0.4569], ["O", 0.9566, 0.4958, 0.4513], ["Zr", 0.7715, 0.0061, 0.7613], ["Zr", 0.8177, 0.7841, 0.6907], ["Zr", 0.3262, 0.1825, 0.645], ["O", 0.0593, 0.5159, 0.6466], ["O", 0.6066, 0.6848, 0.5738], ["Ga", 0.1989, 0.9628, 0.5641], ["O", 0.4964, 0.0711, 0.8827], ["Zr", 0.7061, 0.4843, 0.6714], ["O", 0.5548, 0.989, 0.5563], ["O", 0.7894, 0.3216, 0.6961], ["O", 0.6621, 0.415, 0.7734], ["O", 0.2036, 0.9933, 0.9598], ["Ga", 0.1511, 0.0828, 0.4864], ["O", 0.565, 0.7362, 0.9685], ["O", 0.8888, 0.8719, 0.9886], ["O", 0.8046, 0.4874, 0.6193], ["O", 0.3736, 0.3843, 0.9885], ["O", 0.2943, 0.637, 0.8652], ["O", 0.28, 0.7797, 0.4467], ["O", 0.004, 0.6769, 0.9615], ["Ga", 0.0619, 0.1734, 0.5865], ["O", 0.7631, 0.1768, 0.7748], ["O", 0.3129, 0.8428, 0.5851], ["Ga", 0.611, 0.9656, 0.8595], ["Zr", 0.906, 0.5883, 0.9199], ["O", 0.3702, 0.1968, 0.8342], ["Ga", 0.3689, 0.8799, 0.4758], ["O", 0.9864, 0.8407, 0.6678], ["Ga", 0.9078, 0.2036, 0.6781], ["O", 0.2143, 0.0986, 0.6056], ["O", 0.2657, 0.9655, 0.5111], ["Ga", 0.178, 0.6438, 0.7391], ["O", 0.3851, 0.4015, 0.7784], ["Ga", 0.1346, 0.4137, 0.6801], ["Ga", 0.8335, 0.9258, 0.9193], ["O", 0.2957, 0.6596, 0.78], ["Ga", 0.3352, 0.0519, 0.8625], ["O", 0.5974, 0.3517, 0.8561], ["Ga", 0.9236, 0.0676, 0.8526], ["O", 0.2442, 0.5584, 0.9564], ["O", 0.0567, 0.3349, 0.583], ["O", 0.369, 0.3704, 0.4236], ["O", 0.0505, 0.2303, 0.9498], ["O", 0.9208, 0.0864, 0.72], ["Ga", 0.4272, 0.4801, 0.6501], ["O", 0.8436, 0.6022, 0.7103], ["O", 0.2942, 0.6787, 0.7], ["Zr", 0.6765, 0.4762, 0.5682], ["O", 0.4331, 0.0663, 0.6777], ["O", 0.8719, 0.8622, 0.4268], ["Zr", 0.8034, 0.4777, 0.4804], ["Zr", 0.6351, 0.6696, 0.9201], ["Ga", 0.5742, 0.6528, 0.4788], ["Ga", 0.1041, 0.0807, 0.9293], ["O", 0.4441, 0.2163, 0.6031], ["O", 0.4165, 0.8766, 0.7396], ["O", 0.9918, 0.6697, 0.5793], ["Ga", 0.4243, 0.7416, 0.8509], ["O", 0.6684, 0.2985, 0.559], ["O", 0.2445, 0.8919, 0.666], ["O", 0.4919, 0.6004, 0.8247], ["Zr", 0.4766, 0.2709, 0.8874], ["Ga", 0.0857, 0.1263, 0.7325], ["O", 0.9771, 0.1193, 0.6345], ["O", 0.9925, 0.2201, 0.8528], ["Ga", 0.6436, 0.7413, 0.6232]]}, "definitions": "The barrier for holes is the channel's valence edge less the insulator's, and that for electrons is the insulator's conduction edge less the channel's. By our own rule, the glass's valence edge passes over one filled level for every 20 anions, which in oxides usually puts it 0.2 to 0.7 eV under the highest, and with nitrogen can put it further. Its conduction edge passes over up to as many empty levels that are spread over fewer than ten atoms.", "run_times": ["r²SCAN and HSE06 on the channel's crystal in our DFT code (8 atoms): 26 s on 16 vCPUs (Intel Xeon).", "melt, quench and vibrations of the glass with PET-MAD, 6 runs (114 atoms): 2,698 to 2,878 s each on 4 vCPUs (AMD EPYC).", "r²SCAN relaxation of the glass in our DFT code, 6 runs (114 atoms): 90 to 799 s each on 16 vCPUs (AMD EPYC, Intel Xeon).", "levels of the glass in our DFT code, once with HSE06 and twice with dielectric-dependent PBE0, 6 runs (114 atoms): 331 to 737 s each on 16 vCPUs (AMD EPYC, Intel Xeon).", "melt and quench of the insulator on the channel with PET-MAD, 10 runs (226 atoms): 751 to 1,454 s each on 16 vCPUs (AMD EPYC, Intel Xeon).", "r²SCAN relaxation of the stack in our DFT code, 10 runs (226 atoms): 210 to 406 s each on 16 vCPUs (AMD EPYC, Intel Xeon)."]}